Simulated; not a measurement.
{"film": "amorphous In–Sn–Zn oxide (In:Sn:Zn = 1:1:1)", "atoms_in_a_cell": {"In": 20, "Sn": 20, "Zn": 20, "O": 90}, "method": "Plane-wave PAW calculations in our DFT code, on periodic amorphous cells of 52 to 72 metal atoms, which a learned potential quenched and r²SCAN relaxed. The other methods are single points there, and the nuclei are at rest. DD-PBE0 has 1/ε∞ of exact exchange, and HISS is a double range-separated hybrid. DD-RSH-CAM has Thomas and Fermi's range here, counting any filled outer d shells, which isn't fitted to ε(q) as the published method's is. In the gaps that share is 0.256 and that range 1.28 Å⁻¹, while for ε∞ DD-PBE0's share is 1.11 over r²SCAN's ε∞ of the cell. The structures are from the one k-point (¼, ¼, ¼), and the levels and masses from a 2×2×2 mesh that includes Γ. Permittivities are by perturbation theory, with the field on a shifted 2×2×2 mesh in r²SCAN, and at that one k-point in DD-PBE0, which lowered a hybrid's ε∞ by 1% in a cell of InGaZnO₄. The middle of the smooth cutoff is at 540 eV, or 510 in the hybrids and 570 in TASK, and the ageing's trials were at 330.", "film's_making": "The film is modelled by 6 cubic and periodic cells of 150 atoms, with no surface and no hydrogen of their own. They're fully oxidised (In at +3, Sn at +4, Zn at +2), so no cation dopes them, and they have no carriers. A learned potential cooled each from a melt, at 30 K/ps from 1,900 to 700 K, at no pressure. Its cations began mixed at random, and cells so small can't show whether they would separate. 1 more of this film's cells was dropped for beginning to crystallise. r²SCAN relaxed the cells to zero pressure, though a cube keeps a shear stress, mostly of 1 to 2 GPa, and aged them: it put a vacancy (neutral, and +2) or a proton at each O, or a hydride beside each metal atom, relaxed, undid that and relaxed again, and kept forms that were over 0.04 eV lower with no O–O or metal–metal bond. A wider search can still find lower ones. A sputtered or ALD film isn't made so, and its structure may differ.", "definitions": "The gap is from the highest filled level to the lowest empty one. The former is a localised tail state, so it isn't a Tauc gap. An edge's zero is the electrostatic potential within 0.5 Å of the O nuclei, less the free atom's, as a mean. It depends on the PAW datasets, so only changes between films in one method mean anything. Those aren't band offsets, since the zero moves with O's neighbours, as a core level does. The mass is the mean of three at the conduction band's minimum, with no carriers. The ions' part is harmonic and at fixed strain, and one soft mode can raise it greatly, so a film's is its cells' median. A metal atom is bonded to each O within 2.65 Å for In, 2.6 Å for Sn and 2.5 Å for Zn. The number of atoms that a state is spread over is the inverse of the sum of their shares' squares. Bragg strength is the mean of the three largest |⟨exp(ik·r)⟩|², and crystal-like atoms are counted by Steinhardt's q₆, each for the more ordered of the cations and the anions. A cell that passed 0.35 or 25% was dropped.", "known_errors": "The following tests are of the same methods in amorphous In–Ga–Zn oxides, and not in this film. In one cell of InGaZnO₄, Γ alone gave gaps within 0.05 eV (1.1%) of this mesh's in r²SCAN, TASK, HSE06, PBE0, DD-RSH-CAM and G₀W₀, and finer meshes raised r²SCAN's ε∞ by 0.4%. G₀W₀'s gap there, at Γ, was 21% wider from HSE06 than from r²SCAN. Before any ageing, eight cells of InGaZnO₄ that were three times as large had mean gaps at Γ 11 ± 4% narrower in r²SCAN and 7 ± 2% in HSE06 than eight of 168 atoms (with standard errors). So the gap isn't converged in size, probably since a larger cell holds a deeper tail state. In r²SCAN those cells were 1.3 ± 0.8% denser, and their mean bonds 0.1 to 0.2% longer. For ten cells drawn at random across the films, r²SCAN in VASP (at 600 eV, with its own PAW datasets) gave gaps at Γ 1.2 to 2.7% narrower than our DFT code's, and pressures of 0.8 to 1.1 GPa, which our DFT code's stiffnesses turn into 0.8 to 1.2% more volume. With harder datasets, at 750 eV and Γ alone, one of them had −0.6 GPa.", "lab_check": "Measured amorphous oxides with Sn, Si or Mg were compared with the nearest of our films, or with a mean of two. Films with W, Al, Hf or any other added cation weren't checked, nor were any masses, edges or permittivities. Four densities, of In–Si and In–Sn oxides, were 7.2% off in r²SCAN (root mean square), and their changes by 60% of the measured ones, which misses our bars of 5 and 50%. In–Si's three were 5 to 9% too high and In–Sn's 4% too low, but they were measured in different ways. With no bar set, ours were 16 and 21% denser than an ALD Sn–Zn oxide and SnO₂ from solution. The peaks of nine In–O, Sn–O and Zn–O bond lengths were 0.8% off (root mean square), within our bar of 2%. Against six measured gaps of oxides with Sn or Mg, HSE06's were 17 to 45% too narrow (31% on average), which misses our bar of 15%, r²SCAN's 63% and TASK's 36%, while DD-RSH-CAM's were on average 18% too wide. HISS's and DD-PBE0's were 12 and 15% off, either way (root mean squares). No method gave the changes from film to film better than guessing none, though the papers' ways of reading a gap differ by about as much as their films do. A measured gap is an extrapolated onset, which leaves out the tail states that set these.", "cell": 5, "structure_in_r²SCAN": {"cube's_side_Å": 12.4666, "positions_Å": ["In 2.792 8.166 12.356", "In 12.238 2.166 8.380", "In 7.950 5.778 11.527", "In 11.233 4.835 10.664", "In 10.327 4.582 2.095", "In 7.604 2.885 3.983", "In 0.540 5.595 7.407", "In 2.094 12.385 9.612", "In 8.802 1.554 1.082", "In 2.609 12.231 6.476", "In 0.729 1.056 3.606", "In 10.295 7.550 9.349", "In 12.236 9.714 10.968", "In 5.879 8.962 11.173", "In 7.254 7.994 4.424", "In 11.556 11.429 8.235", "In 6.886 8.037 7.567", "In 4.706 5.735 11.044", "In 11.987 1.951 12.435", "In 9.457 9.668 6.343", "Sn 10.918 7.375 0.767", "Sn 5.267 0.992 2.369", "Sn 3.733 9.036 5.897", "Sn 10.080 0.485 4.512", "Sn 6.321 4.673 7.137", "Sn 3.270 10.907 3.446", "Sn 6.814 10.819 1.934", "Sn 5.592 3.150 0.116", "Sn 11.422 7.198 4.483", "Sn 1.387 8.359 2.753", "Sn 10.130 10.993 0.275", "Sn 2.208 3.828 10.251", "Sn 3.719 7.045 8.447", "Sn 11.341 3.686 5.316", "Sn 1.365 4.653 3.689", "Sn 5.386 10.843 8.557", "Sn 8.854 2.858 6.965", "Sn 3.870 3.071 4.865", "Sn 0.627 8.858 7.380", "Sn 9.535 1.318 10.336", "Zn 8.243 0.029 7.776", "Zn 2.226 2.607 1.130", "Zn 6.598 12.465 11.397", "Zn 9.848 9.683 3.289", "Zn 0.797 7.026 10.204", "Zn 12.379 10.750 4.592", "Zn 4.242 6.199 5.074", "Zn 7.900 8.183 1.294", "Zn 3.579 5.515 1.686", "Zn 4.829 8.183 2.617", "Zn 0.996 5.644 0.410", "Zn 3.639 1.520 11.435", "Zn 8.595 10.414 9.749", "Zn 6.308 11.271 5.324", "Zn 4.177 2.227 8.080", "Zn 6.837 2.738 9.896", "Zn 9.106 6.090 6.546", "Zn 4.134 11.198 12.272", "Zn 6.897 5.434 2.105", "Zn 1.267 11.753 0.805", "O 3.125 7.496 2.087", "O 11.583 12.114 3.385", "O 11.731 6.080 8.958", "O 1.633 11.852 4.629", "O 1.992 10.271 1.948", "O 8.287 4.309 2.574", "O 9.395 3.408 5.058", "O 3.062 6.144 12.310", "O 2.643 12.258 11.730", "O 9.072 7.850 7.689", "O 5.337 4.800 1.243", "O 8.863 1.384 3.236", "O 10.519 2.733 1.182", "O 11.181 2.758 10.481", "O 5.322 11.085 10.539", "O 11.367 5.359 0.334", "O 12.123 9.013 3.672", "O 9.098 0.932 6.246", "O 10.471 0.481 12.023", "O 1.802 4.451 1.705", "O 0.878 5.232 10.965", "O 6.524 4.324 11.173", "O 6.955 9.419 9.261", "O 3.566 1.717 6.319", "O 2.092 2.682 3.913", "O 8.927 6.686 0.647", "O 8.340 2.307 11.568", "O 3.864 3.730 11.467", "O 1.535 8.687 10.868", "O 7.002 3.057 6.005", "O 3.403 4.952 3.838", "O 3.399 5.258 9.334", "O 0.851 6.612 3.759", "O 6.556 7.213 2.550", "O 6.764 2.135 1.478", "O 4.222 7.803 10.201", "O 11.922 4.004 3.394", "O 11.838 10.281 6.447", "O 4.377 9.370 0.124", "O 0.796 4.415 5.708", "O 12.444 7.402 6.269", "O 9.582 11.018 4.721", "O 4.840 9.078 7.646", "O 5.035 7.949 4.704", "O 0.894 1.137 1.489", "O 8.142 12.231 10.280", "O 5.699 6.379 8.172", "O 10.769 0.757 8.845", "O 0.934 0.438 7.743", "O 9.425 5.797 10.196", "O 0.360 11.389 9.893", "O 8.306 1.947 8.721", "O 10.706 5.654 5.576", "O 11.724 1.685 5.049", "O 11.744 9.111 8.845", "O 7.185 9.656 0.268", "O 7.272 9.486 5.964", "O 5.685 12.100 0.768", "O 9.655 8.219 4.789", "O 3.704 11.955 8.313", "O 3.252 7.143 6.490", "O 10.885 3.319 7.290", "O 6.330 6.991 11.640", "O 5.004 10.080 2.727", "O 4.620 4.540 6.053", "O 11.331 7.716 11.253", "O 5.647 3.325 8.481", "O 8.289 4.694 7.699", "O 6.469 11.873 7.266", "O 0.544 7.602 1.035", "O 2.923 1.928 9.560", "O 10.668 6.618 2.679", "O 10.039 10.111 10.963", "O 9.448 10.908 8.012", "O 8.596 11.845 1.238", "O 10.102 9.204 1.360", "O 2.501 9.177 4.285", "O 12.127 10.811 0.301", "O 7.871 9.452 2.968", "O 5.622 1.655 11.133", "O 1.040 3.788 8.572", "O 3.500 0.300 2.920", "O 1.383 2.587 11.723", "O 4.087 2.052 1.010", "O 6.475 12.172 3.499", "O 4.250 10.974 5.373", "O 7.239 6.471 5.925", "O 5.412 2.495 3.760", "O 1.624 7.301 8.414", "O 2.214 9.954 6.998"], "greatest_shear_stress_from_being_held_cubic_GPa": 0.9}, "network_in_r²SCAN": {"percent_of_atoms_by_their_number_of_bonds": {"In": {"4": 5, "5": 45, "6": 50}, "Sn": {"5": 25, "6": 75}, "Zn": {"3": 10, "4": 55, "5": 35}, "O": {"2": 1, "3": 54, "4": 44}}, "bonds'_quartiles_Å": {"In–O": [2.1, 2.155, 2.215], "Sn–O": [2.034, 2.066, 2.1], "Zn–O": [1.947, 2.004, 2.079]}, "percent_of_linked_polyhedra_that_share": {"a corner": 75, "an edge": 25, "a face": 0}, "radius_of_a_cell's_widest_void_to_the_nuclei_Å": 2.5, "Bragg_strength": 0.22, "percent_of_crystal-like_atoms": 8, "mean_Bader_charges_e": {"In": 1.94, "Sn": 2.54, "Zn": 1.32, "O": -1.29}}, "edge_states_in_HSE06": {"highest_filled": {"atoms_that_it_is_spread_over": 11, "percent_on": {"In": 2, "Sn": 1, "Zn": 9, "O": 88}}, "lowest_empty": {"atoms_that_it_is_spread_over": 133, "percent_on": {"In": 20, "Sn": 16, "Zn": 12, "O": 52}}}, "warnings_on_these_values": ["DD-PBE0's ε∞: coarse_field_mesh"], "values": {"gap, in eV": {"r²SCAN": 1.17, "TASK": 2.07, "HSE06": 2.24, "HISS": 3.19, "DD-PBE0": 2.99, "DD-RSH-CAM": 3.8}, "valence edge against a reference at the O atoms, in eV": {"r²SCAN": -10.23, "TASK": -10.74, "HSE06": -11.04, "HISS": -12.08, "DD-PBE0": -11.49, "DD-RSH-CAM": -12.31}, "conduction edge against a reference at the O atoms, in eV": {"r²SCAN": -9.06, "TASK": -8.67, "HSE06": -8.79, "HISS": -8.89, "DD-PBE0": -8.5, "DD-RSH-CAM": -8.51}, "electron's effective mass, in m₀": {"r²SCAN": 0.215, "TASK": 0.266, "HSE06": 0.238}, "optical permittivity ε∞": {"r²SCAN": 4.29, "DD-PBE0": 3.83}, "ions' part of the static permittivity": {"r²SCAN": 9.1}, "density, in g/cm³": {"r²SCAN": 6.36}, "mean In–O bond, in Å": {"r²SCAN": 2.179}, "mean Sn–O bond, in Å": {"r²SCAN": 2.072}, "mean Zn–O bond, in Å": {"r²SCAN": 2.025}, "mean number of bonds of In": {"r²SCAN": 5.45}, "mean number of bonds of Sn": {"r²SCAN": 5.75}, "mean number of bonds of Zn": {"r²SCAN": 4.25}, "mean number of bonds of O": {"r²SCAN": 3.43}}, "ageing_in_r²SCAN": {"trials": 330, "distinct_lower_forms_found,_summed_over_their_rounds": 0, "lower_forms_taken": 0, "each_cell's_fall_in_energy_eV": [0.0], "like_trials_afterwards_at_random_sites": 24, "falls_of_over_0.04_eV_in_those": []}, "note_on_the_runs": "A run of the ageing, or of its test, holds up to about 50 relaxations, of which only the longest gives the steps and atoms below. A figure in a warning there is one run's.", "run_times": ["anneals by molecular dynamics, and relaxations with a learned potential, and not DFT, 3 runs (150 atoms): 143 to 735 s each on one shared H100.", "r²SCAN relaxation of the atoms and the volume, in our DFT code (150 atoms): 51 s on 16 vCPUs (AMD EPYC).", "rough r²SCAN relaxations that age the cell, in our DFT code, 110 runs (149 to 151 atoms): 182 to 1,933 s each on 8 vCPUs (AMD EPYC, Intel Xeon).", "permittivities by perturbation theory, in r²SCAN and then DD-PBE0, in our DFT code (150 atoms): 82 s on one H100.", "single points in r²SCAN, TASK, HSE06, HISS, DD-PBE0, DD-RSH-CAM, with the search for lower states, in our DFT code (150 atoms): 148 s on one H100.", "effective masses by perturbation theory, in r²SCAN, TASK and HSE06, in our DFT code (150 atoms): 24 s on one H100.", "r²SCAN relaxations that test the cell's ageing, in our DFT code (149 atoms): 1,667 s on 16 vCPUs (Intel Xeon)."]}